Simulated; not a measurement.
{"formula": "BaNi2F8", "space_group": "C2", "property": "a calculation that gave no result", "of": {"calculation": "magnetocrystalline anisotropy", "settings": {"functional": "r2SCAN", "self-consistent": false}}, "method": {"name": "magnetocrystalline anisotropy, for the crystal as relaxed in r²SCAN+U (U = 2.4 eV on Ni)", "program": "dft"}, "notes": ["The remaining notes are on the crystal's structure and ground state.", "In our tests on five chlorides and bromides, the gap in r²SCAN with a U was up to 1.5 eV too narrow. We have tested no fluoride, whose gap may be several eV too narrow.", "r²SCAN+U can choose the wrong magnetic order, or give one to a crystal that really has none."], "caution": "The crystal's structure or ground state is in some doubt; see the notes after the results.", "structure": {"cell": {"a": 12.466, "b": 4.83, "c": 5.303, "beta": 107.49}, "sites": [["Ba", "2a", 0, 0, 0], ["Ni", "4c", 0.2482, 0.0908, 0.7468], ["F", "4c", 0.1065, 0.2037, 0.663], ["F", "4c", 0.1078, 0.4793, 0.165], ["F", "4c", 0.2044, 0.7905, 0.903], ["F", "4c", 0.206, 0.9011, 0.3949]], "relaxed_in": "r²SCAN+U (U = 2.4 eV on Ni)", "starting_structure": "a calculated one from the Alexandria database"}, "ground_state": {"method": "r²SCAN+U", "program": "dft", "energy_above_hull_meV_per_atom": 38, "magnetic_order": "ferromagnetic", "kind_of_order_is_decided_in_this_method": false}, "notes_on_the_results": {"notes": ["The anisotropy is not settled, since second variation couldn't be solved, and self-consistent runs alone aren't made for an order of so low a symmetry. The finest k-mesh has 100 points, with a smearing of 0.05 eV.", "The remaining notes are on the crystal's structure and ground state.", "The magnetic order is undecided, since the lowest states are too close to rank with confidence.", "The gap depends on the order: in r²SCAN+U and on the same k-points, another state, with opposed spins and no net moment, has a gap that is 0.17 eV wider."]}, "run_times": {"this_calculation": ["r²SCAN single point with force-theorem magnetic anisotropy, stopped by an error (11 atoms, 60 k-points, spin-polarised): 18 s on 16 vCPUs (AMD EPYC).", "r²SCAN single point, 2 runs (11 atoms, spin-polarised): 64 s (60 k-points) and 2.5 min (100 k-points) on 4 vCPUs (Intel Xeon).", "pymatgen, Ewald sums of magnetic dipoles: 1 s on 4 vCPUs (Intel Xeon).", "Together these used 19 vCPU-minutes."]}}